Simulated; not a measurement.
{"formula": "VCrMn3", "space_group": "Cmcm", "property": "magnetic ground state among collinear orders", "method": {"name": "r²SCAN", "program": "dft", "known_error": "On metals of V to Ni other than oxides and halides in our tests, it told rightly whether a magnet has a net moment or is an antiferromagnet in 82 of 96, made strong magnets' net moments 14% too large on average, and gave moments to 13 of 22 that have no magnetic order. Its competing phases and elements may have used any of our builds. Put on one zero, their energies agreed within 0.13 meV per atom in nine of ten, but about one magnetic run in fifty ended in another state."}, "notes": ["The moments are spins alone, and a site's is that within a sphere whose radius is about 0.4 of its atom's shortest bond.", "A label such as Mn1 counts that element's sites, in the structure's order.", "Plain r²SCAN's moments in the antiferromagnetic metals that we tested were about right where the measured ones are large, but 1 to 2 μB too high where those are about 2 μB or less. Plain r²SCAN also gives moments, small or large, to many metals that have no magnetic order.", "r²SCAN's large moments on Mn made several metals' volumes over 5% too large in our tests."], "caution": "Some of these results are doubtful; see the notes after them.", "structure": {"cell": {"a": 4.285, "b": 15.361, "c": 4.285}, "sites": [["V", "4c", 0, 0.1498, 0.25], ["Cr", "4c", 0, 0.3492, 0.25], ["Mn", "4c", 0, 0.5509, 0.25], ["Mn", "4c", 0, 0.7506, 0.25], ["Mn", "4c", 0, 0.9489, 0.25]], "relaxed_in": "r²SCAN", "starting_structure": "a calculated one from the Alexandria database"}, "values": {"magnetic_order": "antiferromagnetic", "kind_of_order_is_decided_in_this_method": true, "net_moment_μB_per_formula_unit": 0.0, "site_moments_μB": {"V": [2.11, -2.11], "Cr": [3.02, -3.02], "Mn1": [3.57, -3.57], "Mn2": [3.43, -3.43], "Mn3": [3.56, -3.56]}, "list_of_orders": [{"order": "the ground state's order (spins opposed in all of the Mn1–V pairs at 2.55 Å, all of the Mn3–V pairs at 2.56 Å, all of the Cr–Mn1 pairs at 2.56 Å, all of the Cr–Mn2 pairs at 2.65 Å and all of the Mn3–Mn3 pairs at 2.75 Å)", "energy_meV_per_magnetic_atom": -5.0}, {"order": "Mn opposed to V and Cr (spins opposed in all of the Mn1–V pairs at 2.55 Å, all of the Mn3–V pairs at 2.56 Å, all of the Cr–Mn1 pairs at 2.56 Å, all of the Cr–Mn2 pairs at 2.65 Å and none of the Mn3–Mn3 pairs at 2.75 Å)", "energy_meV_per_magnetic_atom": 0}, {"order": "spins opposed in all of the Mn1–V pairs at 2.55 Å, half of the Mn3–V pairs at 2.56 Å, all of the Cr–Mn1 pairs at 2.56 Å, all of the Cr–Mn2 pairs at 2.65 Å and all of the Mn3–Mn3 pairs at 2.75 Å", "energy_meV_per_magnetic_atom": 102}, {"order": "Cr and Mn opposed to V (spins opposed in all of the Mn1–V pairs at 2.55 Å, all of the Mn3–V pairs at 2.56 Å, none of the Cr–Mn1 pairs at 2.56 Å, none of the Cr–Mn2 pairs at 2.65 Å and none of the Mn3–Mn3 pairs at 2.75 Å)", "energy_meV_per_magnetic_atom": 316}]}, "ground_state": {"method": "r²SCAN", "program": "dft", "energy_above_hull_meV_per_atom": 0}, "notes_on_the_results": {"notes": ["By their coarse meshes of k-points, the list's energies can be several meV off.", "Spins are opposed in all of the Mn3–V pairs at 2.63 Å and in all of the Mn1–V pairs at 2.63 Å. The spins form alternating (010) layers, 1.6 Å apart.", "This is the lowest state found from 65 collinear starts. The list's distances and energies, per V or Cr or Mn atom, are from rougher runs with fewer k-points, on the structure relaxed from parallel spins. With the two compared states relaxed and with the full k-points, this state lies 30 meV per V or Cr or Mn atom below the state that parallel spins led to. Some spins of a parallel start turned over by themselves, so there is no relaxed parallel state to compare with. The list leaves out further states, from +103 up.", "This order ends lower than in the list, after a relaxation that strains the crystal by up to 2.7% and shifts atoms by up to 0.10 Å."]}}